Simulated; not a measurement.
{"formula": "La2Al2Ge", "space_group": "Cmcm", "property": "surface energy and work function", "of": {"face": "(0 2 1)", "termination": "La, with La at 0.26 Å and Al at 0.85 Å beneath it as cut"}, "method": {"name": "r²SCAN on a slab", "program": "dft", "known_error": "In our r²SCAN tests on four faces of Fe and Ni, work functions were 0.25 to 1.0 eV too low, and Fe's mean surface energy matched measurement; other magnets' are untested."}, "notes": ["The slab was started in the crystal's magnetic order, and no other was tried at the face.", "The surface stress is rough: in our test on one face of a metal, it went from 0.8 to 1.9 N/m with the mesh and the thickness.", "The cut breaks 16.8 La–Al (3.28 to 3.39 Å), 10.1 La–Ge (3.22 to 3.52 Å), 3.4 La–La (3.94 Å) and 1.7 Al–Al (2.62 Å) bonds per nm², for the two new faces together.", "The slab is bare and stoichiometric. A learned potential (PET-OMat) chose its cut and starting positions, from which r²SCAN relaxed it. A reconstruction may have been missed, and no other thickness was tried.", "The remaining notes are on the crystal's structure and ground state.", "r²SCAN can give a metal moments that are too large, or that the real one lacks, and can choose the wrong order."], "caution": "The crystal's structure or ground state is in some doubt; see the notes after the results.", "structure": {"cell": {"a": 4.17, "b": 27.106, "c": 4.58}, "sites": [["La", "4c", 0, 0.0745, 0.25], ["La", "4c", 0, 0.705, 0.25], ["Al", "4c", 0, 0.3814, 0.25], ["Al", "4c", 0, 0.4766, 0.25], ["Ge", "4c", 0, 0.8268, 0.25]], "relaxed_in": "r²SCAN", "starting_structure": "a calculated one from the Materials Project", "slab": {"atoms": 30, "thickness_A": 13.0, "surface_cell": {"a": 4.17, "b": 14.46, "gamma": 98.3}}}, "values": {"surface_energy_J_per_m2": 1.28, "work_function_eV": 2.58, "tensile_surface_stress_averaged_over_directions_N_per_m": 0.9, "outer_atoms_move_out_from_slab_middle_A": {"La": -0.18}}, "ground_state": {"method": "r²SCAN", "program": "dft", "energy_above_hull_meV_per_atom": 2, "magnetic_order": "ferromagnetic", "kind_of_order_is_decided_in_this_method": false}, "notes_on_the_results": {"notes": ["The remaining notes are on the crystal's structure and ground state.", "The magnetic order is undecided, since the lowest states are too close to rank with confidence."]}, "run_times": {"this_property": ["The learned potential PET-OMat, first guess at the structure, which DFT may not use (10 atoms): 8 s on 4 vCPUs (AMD EPYC).", "The learned potential PET-OMat, screening and relaxations of candidate slabs, 3 runs (at most 96 atoms): from 30 s (1 face) to 3.1 min (15 faces) on 16 vCPUs (AMD EPYC), summing to 4.4 min.", "r²SCAN relaxation in a fixed cell, 4 runs (spin-polarised, cell with vacuum, 5 steps): from 24 s (10 atoms, 72 k-points) to 2.6 min (30 atoms, 27 k-points) on 16 vCPUs (AMD EPYC), summing to 5.2 min.", "r²SCAN single point (10 atoms, 156 k-points, cell with vacuum): 31 s on 4 vCPUs (AMD EPYC).", "r²SCAN single point, 6 runs: from 22 s (10 atoms, 780 k-points) to 2.6 min (30 atoms, 52 k-points, spin-polarised, cell with vacuum) on 16 vCPUs (AMD EPYC), summing to 8.2 min.", "Together these used 4.8 vCPU-hours.", "These runs were for 3 cuts of its faces together."]}}